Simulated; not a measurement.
{"formula": "Mn2Co4Sn2C", "space_group": "I4/mmm", "property": "plasma frequency and Fermi velocity", "method": {"name": "r²SCAN", "program": "The DFT code and BoltzTraP2 26.3.1", "known_error": "In our tests on 28 metals, its plasma frequencies missed the measured ones by 13% in the median and were mostly too high, most of all in the magnets Fe and FeSn, at 1.7 and 2.6 times the measured."}, "notes": ["BoltzTraP2 interpolated the bands from 225 irreducible k-points. The sums over the Fermi surface are at 300 K, without spin–orbit coupling. The plasma frequency is Drude's, unscreened. All electrons are taken to have one mean free path λ, which isn't calculated. Correlations that make electrons heavier are left out.", "These are the figures of the magnetic order that is given, and can change much with that order.", "The remaining notes are on the crystal's structure and ground state.", "r²SCAN puts the magnetic metals Cr, Fe and Co too low in energy beside many of their compounds, so one that has been made can seem unstable, most of all where that element is among its competing phases.", "r²SCAN can give a metal moments that are too large, or that the real one lacks, and can choose the wrong order."], "caution": "The crystal's structure or ground state is in some doubt; see the notes after the results.", "values": {"plasma_frequency_eV": 2.57, "rms_fermi_velocity_1e5_m_per_s": 2.42, "resistivity_times_mean_free_path_1e-16_ohm_m2": 20.7, "lowest_plasma_frequency_eV": 2.2, "highest_plasma_frequency_eV": 2.74, "resistivity_times_mean_free_path_along_best_axis_1e-16_ohm_m2": 19.3, "resistivity_times_mean_free_path_along_worst_axis_1e-16_ohm_m2": 23.9}, "structure": {"cell": {"a": 5.678, "c": 7.011}, "sites": [["Mn", "4e", 0, 0, 0.291], ["Co", "8h", 0.2388, 0.2388, 0], ["Sn", "4d", 0, 0.5, 0.25], ["C", "2a", 0, 0, 0]], "relaxed_in": "r²SCAN", "starting_structure": "a calculated one from the Alexandria database"}, "ground_state": {"method": "r²SCAN", "program": "dft", "energy_above_hull_meV_per_atom": 101, "magnetic_order": "antiferromagnetic", "kind_of_order_is_decided_in_this_method": false}, "notes_on_the_results": {"notes": ["The plasma frequency is 2.74 eV in the ab plane and 2.20 along c, with a root mean square of 2.57. On their own k-mesh, these sums have 0.54 states per eV and atom at the Fermi level.", "The resistivity times λ is 19.3 × 10⁻¹⁶ Ω m² in the ab plane and 23.9 along c, with a harmonic mean of 20.7.", "The remaining notes are on the crystal's structure and ground state.", "The magnetic order is undecided, since the lowest states are too close to rank with confidence."]}, "run_times": {"this_property": ["r²SCAN single point with band energies, 5 runs (18 atoms, 360 k-points, spin-polarised): from 12 s (bands at 45 k-points) to 88 s (bands at 320 k-points) on 16 vCPUs (AMD EPYC), summing to 3.9 min.", "BoltzTraP2, band interpolation and Boltzmann transport, 3 runs (18 atoms, 18 bands): from 3 s (45 irreducible k-points) to 4 s (225 irreducible k-points) on 4 vCPUs (Intel Xeon), summing to 10 s.", "Together these used 63 vCPU-minutes."]}}